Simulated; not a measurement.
{"formula": "TaW3", "space_group": "P4/mmm", "property": "Bader charges", "method": {"name": "r²SCAN, with Bader's analysis of the density", "program": "our DFT code", "known_error": "In our tests on over 100 crystals, our DFT code's and VASP's mean charges of an element differed by 0.01 e in the median, and by about 0.3 e at most, in perchlorates, where our DFT code's match a calculation with all the electrons."}, "notes": ["Sites are numbered by element in the order of the structure's list, and are given only where an element's atoms differ by 0.05 e or more.", "A Bader charge is not an oxidation state: in a salt it's usually smaller, and in an alloy it also counts how the atoms share the space.", "Our own script averages the atoms' charges, and gives any maximum of the density on a bond between two like atoms of a non-metal or metalloid to those atoms.", "Electrons between the atoms, as in an electride, count as an atom's unless the density has a maximum there.", "The values leave out spin–orbit coupling."], "values": {"mean_charges_e": {"Ta": 0.79, "W": -0.26}, "charges_of_unlike_sites_e": {"W1": -0.12, "W2": -0.34}, "mean_basin_volumes_Å3": {"Ta": 14.0, "W": 17.1}}, "structure": {"cell": {"a": 4.518, "c": 3.197}, "sites": [["Ta", "1a", 0, 0, 0], ["W", "1c", 0.5, 0.5, 0], ["W", "2e", 0, 0.5, 0.5]], "relaxed_in": "r²SCAN", "starting_structure": "a calculated one from the Alexandria database"}, "ground_state": {"method": "r²SCAN", "program": "our DFT code", "energy_above_hull_meV_per_atom": 8, "magnetic_order": "none"}, "run_times": {"this_property": ["Our DFT code, r²SCAN single point with Bader charges (4 atoms, 3,328 k-points): 26 s on 4 vCPUs (AMD EPYC)."]}}